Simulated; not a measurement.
{"title": "On α-AlF₃(11-20), one Al atom takes 2 I in exchange for the surface's halide", "sort": "ligand exchange", "process": "A model of a step in thermal atomic layer etching. Materials and reagents are varied systematically, so this pair needn't be a known or workable etch.", "surface": "α-AlF₃(11-20). The reacting atom is one of the top Al atoms, chosen for its low coordination. It starts with 5 F as neighbours, of which 1 F is terminal.", "notation": "Each energy is that of its equation's right side less the left, so it's negative where energy is released. What isn't in square brackets is a gas.", "series": [{"series": "On fluorides and fluorinated surfaces, a metal atom takes 2 I in exchange for the surface's halide", "what_changes": "the surface", "here": "α-AlF₃(11-20)"}, {"series": "On surfaces of AlF₃, a metal atom takes 2 I in exchange for the surface's halide", "what_changes": "the face or the site", "here": "α-AlF₃(11-20)"}, {"series": "On α-AlF₃(11-20), one Al atom takes 2 of an anionic ligand in exchange for the surface's halide", "what_changes": "the ligand", "here": "I"}, {"series": "On α-AlF₃(11-20), one Al atom takes one I after another", "what_changes": "their number", "here": 2}], "method": {"slab": "The slab was cut from the crystal, at r²SCAN+rVV10's lattice, as a stoichiometric and nonpolar one whose ending the learned potential PET-MAD chose. Both its sides were relaxed in r²SCAN+rVV10 before its lowest atoms were held. For this record DFT relaxed all but the 20 held atoms of the slab's 128 (Al₃₂F₉₆), in a periodic cell of 11.85 by 12.49 Å at 69° (1.39 nm²) that is 30 Å high.", "dft": "Plane-wave PAW DFT in our DFT code, with a cutoff of 570 eV (around which the plane waves fade out), the Γ point alone, Gaussian smearing of 0.02 eV and a dipole correction. Each gas is one molecule in a box, at the same cutoff. Structures were converged on r²SCAN+rVV10's own forces, to 0.03 eV/Å unless a doubt says otherwise, by our optimiser, in which a learned potential only chooses the next point. Each energy is then a single point with a search for lower electronic states, magnetic ones included. The values in HSE06-D3(BJ), rev-vdW-DF2, RPBE and ωB97M-V are such single points on r²SCAN+rVV10's structures, and not those methods' own minima or saddles. RPBE has no dispersion term, so can put a state that dispersion binds, as it does a large adsorbed molecule, far too high.", "search": "Each changed surface was searched with the potential PET-MAD-S 1.6, learned from r²SCAN without spin, with D3(BJ) added, in 144 to 480 relaxations from random starts, short hot dynamics, ligands placed anew and hops of anions. Only forms in which every ligand is whole and bonded to the reacting atom, and no other metal atom has moved by over 1.6 Å, were counted. Those counts include a deeper search, from new starts and with more moves of anions, for the surface with 2 I on its Al atom and 2 F fewer and the surface without its Al atom and 3 F. The vacancy was also searched without the limit on moves. Molecules' shapes and spins were searched with the learned potential OrbMol-v2. DFT relaxed the lowest one or few of each, and its own lowest is given. A lower form may exist.", "crystal": "The bulk crystal is AlF₃ in the space group R-3c, relaxed in r²SCAN+rVV10, with a 5×5×5 mesh of k-points."}, "known_errors": ["This sort missed our check against the temperatures at which chlorosilanes and TiCl₄ begin to etch fluoride powders, which tests only an order. Over 17 cases, the energy of an atom's whole removal from one flat face in r²SCAN+rVV10 put 28 of 38 like pairs (74%) in the measured order, where the mark was 75% and chance gives 50%. Those cases rest on seven slabs, and no other ligand or sort of surface was tested.", "A search with twice the effort and another seed led DFT to a form of one of the changed surfaces over 0.1 eV lower in 11 of 46 repeated cases (by up to 1.33 eV). Those repeats were made without any deeper search. On halides, slabs with 1.5 to 2.1 times the atoms changed 12 cases' energies by 0.076 eV on average (2.1% of their mean size), and by at most 0.22. VASP, on the same structures and where it found the same total moments, changed 26 cases' energies by 0.035 eV on average (1.3% of their mean size), and by at most 0.18. A finer k-mesh changed 24 cases' energies by 0.007 eV on average (0.2% of their mean size), and by at most 0.08.", "With two or more ligands on the atom, one search alone can miss a far lower form. ", "Molecules and crystals passed our check of the changes between like cases, against measured or tabulated enthalpies, which include the vibrations that these energies lack. r²SCAN+rVV10's mean errors, with their shares of the enthalpies' mean size, were 0.17 eV (5%) for 19 sublimations of halides, 0.10 eV (9%) for 13 gaseous dimers and adducts, 0.31 eV (33%) for 9 gas reactions that each exchange two to four F for Cl (half of it from InF₃ alone) and 0.33 eV (35%) for 4 reactions that form gaseous acetylacetonates. In the first two groups its values mostly lie above the enthalpies. On r²SCAN+rVV10's structures the four shares were 4, 8, 50 and 52% in HSE06-D3(BJ); 11, 10, 39 and 46% in rev-vdW-DF2; 43, 42, 41 and 53% in RPBE; 4, 5, 35 and 24% in ωB97M-V.", "Energies are electronic ones, extrapolated to no smearing, with no zero-point, thermal or entropy terms and no spin–orbit coupling. They hold for this slab and coverage, and the slab's size wasn't varied for this case.", "These are differences between minima. No barrier was calculated, nor any decomposition of the ligands, and each gas is the one written molecule, though some would condense or form larger ones."], "values": [{"quantity": "energy to take up the last ligand from its acid", "definition": "[the surface with 1 I on its Al atom and 1 F fewer] + HI → [the surface with 2 I on its Al atom and 2 F fewer] + HF", "eV": {"r²SCAN+rVV10": 0.93, "HSE06-D3(BJ)": 0.74, "rev-vdW-DF2": 0.95, "RPBE": 1.25, "ωB97M-V": 0.9}, "agreement": "The 4 methods with dispersion agree on the sign, and span 0.21 eV, or 23% of r²SCAN+rVV10's value. RPBE, without dispersion, has the same sign as r²SCAN+rVV10."}, {"quantity": "energy for the atom to leave with its ligands", "definition": "[the surface with 2 I on its Al atom and 2 F fewer] → [the surface without its Al atom and 3 F] + AlFI₂", "eV": {"r²SCAN+rVV10": 3.63, "HSE06-D3(BJ)": 3.4, "rev-vdW-DF2": 2.88, "RPBE": 0.97, "ωB97M-V": 3.5}, "agreement": "The 4 methods with dispersion agree on the sign, and span 0.75 eV, or 21% of r²SCAN+rVV10's value. RPBE, without dispersion, has the same sign as r²SCAN+rVV10."}, {"quantity": "energy for the atom to leave as its plain halide", "definition": "[the starting surface] → [the surface without its Al atom and 3 F] + AlF₃", "eV": {"r²SCAN+rVV10": 4.28, "HSE06-D3(BJ)": 3.91, "rev-vdW-DF2": 3.52, "RPBE": 2.24, "ωB97M-V": 4.06}, "agreement": "The 4 methods with dispersion agree on the sign, and span 0.76 eV, or 18% of r²SCAN+rVV10's value. RPBE, without dispersion, has the same sign as r²SCAN+rVV10."}, {"quantity": "energy of the whole removal from this site", "definition": "[the starting surface] + 2 HI → [the surface without its Al atom and 3 F] + AlFI₂ + 2 HF", "eV": {"r²SCAN+rVV10": 4.92, "HSE06-D3(BJ)": 4.32, "rev-vdW-DF2": 4.21, "RPBE": 2.79, "ωB97M-V": 4.71}, "agreement": "The 4 methods with dispersion agree on the sign, and span 0.71 eV, or 14% of r²SCAN+rVV10's value. RPBE, without dispersion, has the same sign as r²SCAN+rVV10."}, {"quantity": "energy of the vacancy's healing", "definition": "[the surface without its Al atom and 3 F] → [the surface without its Al atom and 3 F, with its other metal atoms free to change sites]", "eV": {"HSE06-D3(BJ)": -0.85, "rev-vdW-DF2": -0.84, "RPBE": -0.67, "ωB97M-V": -0.92}}, {"quantity": "energy of the whole removal from the bulk crystal", "definition": "[one Al atom's share of the bulk crystal] + 2 HI → AlFI₂ + 2 HF", "eV": {"r²SCAN+rVV10": 4.07, "HSE06-D3(BJ)": 3.54, "rev-vdW-DF2": 3.52, "RPBE": 2.37, "ωB97M-V": 3.91}, "agreement": "The 4 methods with dispersion agree on the sign, and span 0.55 eV, or 14% of r²SCAN+rVV10's value. RPBE, without dispersion, has the same sign as r²SCAN+rVV10."}, {"quantity": "dimerisation energy of the product", "definition": "2 AlFI₂ → (AlFI₂)₂", "eV": {"r²SCAN+rVV10": -1.94, "HSE06-D3(BJ)": -1.87, "rev-vdW-DF2": -1.64, "RPBE": -1.23, "ωB97M-V": -1.88}, "agreement": "The 4 methods with dispersion agree on the sign, and span 0.30 eV, or 15% of r²SCAN+rVV10's value. RPBE, without dispersion, has the same sign as r²SCAN+rVV10."}, {"quantity": "energy to take up the last ligand from another reagent", "definition": "[the surface with 1 I on its Al atom and 1 F fewer] + SiI₄ → [the surface with 2 I on its Al atom and 2 F fewer] + SiFI₃", "eV": {"r²SCAN+rVV10": 0.36, "HSE06-D3(BJ)": 0.37, "rev-vdW-DF2": 0.45, "RPBE": 0.77, "ωB97M-V": 0.33}, "agreement": "The 4 methods with dispersion agree on the sign, and span 0.12 eV, or 33% of r²SCAN+rVV10's value. RPBE, without dispersion, has the same sign as r²SCAN+rVV10."}, {"quantity": "energy of the whole removal from this site by that reagent", "definition": "[the starting surface] + 2 SiI₄ → [the surface without its Al atom and 3 F] + AlFI₂ + 2 SiFI₃", "eV": {"r²SCAN+rVV10": 3.78, "HSE06-D3(BJ)": 3.57, "rev-vdW-DF2": 3.21, "RPBE": 1.82, "ωB97M-V": 3.56}, "agreement": "The 4 methods with dispersion agree on the sign, and span 0.57 eV, or 15% of r²SCAN+rVV10's value. RPBE, without dispersion, has the same sign as r²SCAN+rVV10."}], "notes": ["In the search for the surface with 2 I on its Al atom and 2 F fewer, the learned potential met a form 0.79 eV below its own lowest, in which a ligand was no longer bonded to the reacting atom, and which DFT didn't calculate. That form was passed over, so the state may be metastable.", "With 2 I, a ligand is mainly bonded to a neighbouring Al atom.", "The energies of leaving and removal are to the vacancy at the atom's own site. Adding the energy of healing gives them once its neighbours have moved."], "states": {"about": "All of these are r²SCAN+rVV10's, unless a key names another method. An atom's number is its place in the cell, and a bonded neighbour is any atom within about 1.3 times the sum of the covalent radii. A slab's gap and edges are those of the whole thin slab at its k-points, surface states and underside included, so they aren't the material's own. Where a molecule has no bound empty level, its LUMO is a state of its box. The dipole is the whole cell's, and is positive where its positive end is on top. Numbers differ from state to state. Positions are those of the reacting atom, its ligands and their bonded neighbours, or of the atoms around a vacancy, with the vacuum along +z.", "each": [{"state": "the starting surface", "formula": "Al₃₂F₉₆", "bonded_neighbours_Å": {"Al32": "F117 1.64, F90 1.76, F87 1.79, F86 1.81, F102 1.83"}, "bonds_that_tie_it_to_the_surface_Å": {"Al32": [1.76, 1.79, 1.81, 1.83]}, "bader_charges_e": {"Al32": 2.65}, "gap_eV": {"r²SCAN+rVV10": 7.12, "HSE06-D3(BJ)": 8.54}, "band_edges_from_the_vacuum_eV": {"r²SCAN+rVV10": {"highest_filled": -10.54, "lowest_empty": -3.43}, "HSE06-D3(BJ)": {"highest_filled": -11.74, "lowest_empty": -3.2}}, "dipole_e_Å": 0.0, "positions_Å": "Al32 2.21 5.83 14.37; F86 1.20 7.26 14.83; F87 0.74 5.15 13.60; F90 2.78 6.72 12.96; F102 3.07 4.34 13.75; F117 3.17 5.92 15.69"}, {"state": "the surface with 1 I on its Al atom and 1 F fewer", "formula": "Al₃₂IF₉₅", "other_starts_relaxed_by_dft_lie_higher_by_eV": [0.0], "bonded_neighbours_Å": {"Al32": "F90 1.77, F87 1.80, F86 1.80, F116 1.83, I128 2.50"}, "bonds_that_tie_it_to_the_surface_Å": {"Al32": [1.77, 1.8, 1.8, 1.83]}, "ligands'_bonds_to_metal_atoms_Å": ["I: I128–Al32 2.50"], "rise_from_its_starting_place_Å": 0.0, "bader_charges_e": {"Al32": 2.56, "I128": -0.69}, "gap_eV": {"r²SCAN+rVV10": 4.72, "HSE06-D3(BJ)": 5.41}, "dipole_e_Å": 0.14}, {"state": "the surface with 2 I on its Al atom and 2 F fewer", "formula": "Al₃₂I₂F₉₄", "other_starts_relaxed_by_dft_lie_higher_by_eV": [0.05, 0.05, 0.07], "bonded_neighbours_Å": {"Al32": "F116 1.68, F89 1.79, F101 1.82, F86 1.84, I127 2.67, I128 3.10"}, "bonds_that_tie_it_to_the_surface_Å": {"Al32": [1.79, 1.82, 1.84]}, "ligands'_bonds_to_metal_atoms_Å": ["I: I127–Al30 2.66, I127–Al32 2.67", "I: I128–Al24 2.53, I128–Al32 3.10"], "rise_from_its_starting_place_Å": 0.01, "bader_charges_e": {"Al32": 2.57, "I127": -0.7, "I128": -0.69, "sum over the ligands": -1.39}, "gap_eV": {"r²SCAN+rVV10": 5.22, "HSE06-D3(BJ)": 5.92}, "band_edges_from_the_vacuum_eV": {"r²SCAN+rVV10": {"highest_filled": -8.08, "lowest_empty": -2.86}, "HSE06-D3(BJ)": {"highest_filled": -8.56, "lowest_empty": -2.64}}, "dipole_e_Å": 0.47, "positions_Å": "Al24 3.97 2.84 14.27; Al30 -0.01 8.90 14.34; Al32 2.46 5.61 14.37; F86 0.86 5.15 13.59; F89 2.74 6.72 13.00; F101 3.13 4.21 13.43; F116 3.94 5.80 15.14; I127 1.22 7.28 16.05; I128 2.35 3.10 16.20"}, {"state": "HI", "formula": "HI", "bonded_neighbours_Å": {"H1": "I2 1.61"}, "bader_charges_e": {"H1": -0.06, "I2": 0.06}}, {"state": "HF", "formula": "HF", "bonded_neighbours_Å": {"H1": "F2 0.92"}, "bader_charges_e": {"H1": 0.72, "F2": -0.72}}, {"state": "the surface without its Al atom and 3 F", "formula": "Al₃₁F₉₃", "other_starts_relaxed_by_dft_lie_higher_by_eV": [0.06, 0.1, 0.26, 0.53], "bonded_neighbours_Å": {"F113": "Al21 1.68", "F85": "Al16 1.67", "Al21": "F113 1.68, F88 1.82, F90 1.83, F87 1.83, F101 1.85, F89 1.87", "Al30": "F112 1.61, F73 1.71, F83 1.71, F108 1.75", "Al24": "F116 1.61, F106 1.71, F98 1.71, F104 1.71"}, "gap_eV": {"r²SCAN+rVV10": 6.67, "HSE06-D3(BJ)": 8.06}, "dipole_e_Å": 0.44, "positions_Å": "Al21 15.94 7.26 12.10; Al24 15.96 2.72 14.42; Al30 12.26 8.63 14.19; F85 12.39 5.20 13.55; F113 14.55 6.82 12.94"}, {"state": "AlFI₂", "formula": "AlI₂F", "bonded_neighbours_Å": {"Al1": "F2 1.64, I4 2.44, I3 2.44"}, "bader_charges_e": {"Al1": 2.34, "F2": -0.88, "I3": -0.73, "I4": -0.73}, "homo_lumo_gap_eV": {"r²SCAN+rVV10": 5.0, "HSE06-D3(BJ)": 5.48}, "positions_Å": "Al1 8.34 8.23 7.78; F2 9.07 8.56 6.36; I3 6.93 6.25 7.93; I4 8.72 9.75 9.65"}, {"state": "AlF₃", "formula": "AlF₃", "bonded_neighbours_Å": {"Al1": "F4 1.63, F3 1.63, F2 1.63"}, "bader_charges_e": {"Al1": 2.6, "F4": -0.87}}, {"state": "the surface without its Al atom and 3 F, with its other metal atoms free to change sites", "formula": "Al₃₁F₉₃", "other_starts_relaxed_by_dft_lie_higher_by_eV": [0.0, 0.1], "bonded_neighbours_Å": {"F88": "Al30 1.76, Al21 1.79", "F85": "Al16 1.80, Al30 1.84", "Al30": "F113 1.63, F88 1.76, F73 1.78, F85 1.84, F83 1.87", "F100": "Al24 1.64", "Al27": "F111 1.62, F108 1.68, F109 1.72, F107 1.72"}, "gap_eV": {"r²SCAN+rVV10": 6.77, "HSE06-D3(BJ)": 8.18}, "dipole_e_Å": 0.13}, {"state": "(AlFI₂)₂", "formula": "Al₂I₄F₂", "bonded_neighbours_Å": {"Al1": "F6 1.81, F2 1.81, I3 2.45, I4 2.45", "Al5": "F2 1.81, F6 1.81, I8 2.45, I7 2.45"}, "bader_charges_e": {"Al1": 2.4, "Al5": 2.4, "F6": -0.93, "I8": -0.74}}, {"state": "SiI₄", "formula": "SiI₄", "bonded_neighbours_Å": {"Si1": "I5 2.44, I3 2.44, I2 2.44, I4 2.44"}, "bader_charges_e": {"Si1": 2.04, "I5": -0.51}}, {"state": "SiFI₃", "formula": "SiI₃F", "bonded_neighbours_Å": {"Si1": "F2 1.58, I5 2.42, I3 2.42, I4 2.42"}, "bader_charges_e": {"Si1": 2.5, "F2": -0.87, "I5": -0.54}}]}, "run_times": ["r²SCAN+rVV10 relaxation in our DFT code, with the learned potential PET-MAD choosing the steps, 15 runs (124 to 128 atoms): 43 to 311 s each on 16 vCPUs (AMD EPYC, Intel Xeon).", "r²SCAN+rVV10 single point in our DFT code, with a search for lower electronic states, 15 runs (124 to 128 atoms): 50 to 202 s each on 16 vCPUs (AMD EPYC, Intel Xeon).", "search for low forms with the learned potential PET-MAD and D3(BJ), 7 runs (124 to 128 atoms): 1,361 to 3,736 s each on 16 vCPUs (AMD EPYC, Intel Xeon).", "search for low forms with the learned potential PET-MAD and D3(BJ) (128 atoms): 2,065 s on 32 vCPUs (Intel Xeon).", "rev-vdW-DF2 single point in our DFT code, with a search for lower electronic states, 5 runs (124 to 128 atoms): 34 to 89 s each on 16 vCPUs (AMD EPYC, AMD EPYC 9755, Intel Xeon, Intel Xeon Platinum 8488C).", "RPBE single point in our DFT code, with a search for lower electronic states, 5 runs (124 to 128 atoms): 24 to 78 s each on 16 vCPUs (AMD EPYC, AMD EPYC 9755, Intel Xeon, Intel Xeon Platinum 8488C).", "HSE06-D3(BJ) single point in our DFT code, with a search for lower electronic states, 3 runs (124 to 128 atoms): 11 s each on one H200.", "ωB97M-V single point in our DFT code, with a search for lower electronic states, 3 runs (124 to 128 atoms): 23 to 42 s each on one H200.", "HSE06-D3(BJ) single point in our DFT code, with a search for lower electronic states (128 atoms): 325 s on 16 vCPUs (Intel Xeon 6975P-C).", "ωB97M-V single point in our DFT code, with a search for lower electronic states (128 atoms): 1,141 s on 16 vCPUs (AMD EPYC 9755).", "HSE06-D3(BJ) single point in our DFT code, with a search for lower electronic states (128 atoms): 20 s on one H100.", "ωB97M-V single point in our DFT code, with a search for lower electronic states (128 atoms): 37 s on one H100.", "search for a molecule's low forms with the learned potential OrbMol-v2, 7 runs (2 to 7 atoms): 9 to 21 s each on 8 vCPUs (AMD EPYC, Intel Xeon).", "r²SCAN+rVV10 relaxation of a molecule in our DFT code, with the learned potential OrbMol-v2 choosing the steps, 7 runs (2 to 8 atoms): 12 to 24 s each on 16 vCPUs (AMD EPYC).", "r²SCAN+rVV10 single point of a molecule in our DFT code, with a search for lower electronic states, 6 runs (2 to 5 atoms): 29 to 56 s each on 8 vCPUs (AMD EPYC).", "rev-vdW-DF2 single point of a molecule in our DFT code, with a search for lower electronic states, 6 runs (2 to 5 atoms): 18 to 45 s each on 8 vCPUs (AMD EPYC, Intel Xeon).", "RPBE single point of a molecule in our DFT code, with a search for lower electronic states, 6 runs (2 to 5 atoms): 9 to 13 s each on 8 vCPUs (AMD EPYC).", "HSE06-D3(BJ) single point of a molecule in our DFT code, with a search for lower electronic states, 4 runs (2 to 4 atoms): 19 to 28 s each on 8 vCPUs (AMD EPYC).", "ωB97M-V single point of a molecule in our DFT code, with a search for lower electronic states, 4 runs (2 to 4 atoms): 63 to 90 s each on 8 vCPUs (AMD EPYC).", "r²SCAN+rVV10 single point of a molecule in our DFT code, with a search for lower electronic states (8 atoms): 26 s on 16 vCPUs (AMD EPYC).", "rev-vdW-DF2 single point of a molecule in our DFT code, with a search for lower electronic states (8 atoms): 25 s on 16 vCPUs (AMD EPYC).", "RPBE single point of a molecule in our DFT code, with a search for lower electronic states (8 atoms): 11 s on 16 vCPUs (AMD EPYC).", "HSE06-D3(BJ) single point of a molecule in our DFT code, with a search for lower electronic states, 3 runs (5 to 8 atoms): 11 to 17 s each on one H200.", "ωB97M-V single point of a molecule in our DFT code, with a search for lower electronic states, 3 runs (5 to 8 atoms): 18 to 24 s each on one H200.", "r²SCAN+rVV10 single point of the bulk crystal in our DFT code, with a search for lower electronic states (8 atoms): 4 s on 16 vCPUs (AMD EPYC).", "rev-vdW-DF2 single point of the bulk crystal in our DFT code, with a search for lower electronic states (8 atoms): 4 s on 16 vCPUs (AMD EPYC).", "RPBE single point of the bulk crystal in our DFT code, with a search for lower electronic states (8 atoms): 3 s on 16 vCPUs (AMD EPYC).", "HSE06-D3(BJ) single point of the bulk crystal in our DFT code, with a search for lower electronic states (8 atoms): 42 s on 16 vCPUs (AMD EPYC).", "ωB97M-V single point of the bulk crystal in our DFT code, with a search for lower electronic states (8 atoms): 23 s on one H200."]}